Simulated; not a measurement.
{"material": "amorphous SiO₂", "defect": "interstitial Ca", "method": "These results are calculated by density functional theory, in the hybrid HSE06 unless a key names another functional. The film is modelled by 6 periodic cells, with no surface, which were chosen from 12 for a low energy, a wide gap and few dangling bonds. First the learned potential PET-MAD-S 1.6 quenched them from the melt at about 80 K/ps, with springs to keep hot anions from pairing. r²SCAN then aged each by keeping whichever of over 100 local disturbances lowered it, and r²SCAN+rVV10 relaxed it to zero stress. Plain r²SCAN then relaxed its atoms once more. Each site is a random hollow of a cell. The film only relaxes about the defect, and isn't melted or annealed with it, so an impurity that was there during growth may be bonded otherwise. The search can move the defect by a bond or more, and to another place at each charge. Our plane-wave PAW DFT code relaxed each charge at fixed volume and spin, first in r²SCAN (500 eV) from distorted starts and from the neighbouring charges' structures, and then in HSE06 (450 eV) from the best of those, at the k-point (¼, ¼, ¼), with Γ too for the band edges. Spin–orbit coupling and zero-point motion are left out. Charged cells have Kumagai and Oba's correction, and vertical levels that of Gake et al., both in our own code, with the film's dielectric constants from perturbation theory in r²SCAN, at Γ in one to three of its cells. A carrier that is trapped away from the defect gets a point charge of its own, even in a neutral cell. Where such a neutral has one pair and no spin, the defect's point charge is shifted by the dipole of the ions' moves. With a distant carrier the correction is rough, and can be off by more than the error stated below.", "known_error": "In our tests, mostly on vacancies, H and main-group guests in oxides and nitrides, a site's thermodynamic level in HSE06 moved by 0.05 eV in VASP at the same structures (root mean square), by 0.2 in a cell four times as large, and by 0.2 with 60% more starts, which moved a mean of six sites by 0.1. Most hardly moved, and a few by 1 eV or more. Those starts moved HSE06's vertical levels by 0.4 eV, and formation energies in both HSE06 and r²SCAN by 0.2, apart from two sites in Si₃N₄. Where we compared them, HSE06's gaps of such cells lay from about 1.5 eV under measured ones (SiO₂ and AlN) to about 1 over (Nb₂O₅), so whether a level near an edge is in a real film's gap isn't settled.", "check_against_measurements": "In HSE06, eleven vertical levels in amorphous oxides were 0.9 eV from measured absorption, photoemission and detrapping energies (root mean square), which misses our bar of 0.6, though an absorption also has the attraction that these leave out. The error in a change was 1.2 eV, against 2.1 for predicting none. HSE06's thermodynamic levels in two silicate glasses failed against redox potentials in melts: under 80% of pairs were in order, and changes were worse than predicting none. A melt compensates each charge and these cells don't, and the errors follow the defect's charge, by about 1 eV for each unit.", "warnings": ["Some of these results are doubtful; see the notes after them."], "definitions": "A level is the Fermi level at which two relaxed charges are equal in energy, whatever barrier lies between them. A vertical level keeps the atoms of its first charge, and has no attraction between electron and hole. Each method's edges are its own highest filled and lowest empty levels of the same cell with nothing added. They can be tail states, and they and the film's own traps can lie on the miscoordinated atoms that a fast quench leaves. U is the level at which a charge gains an electron less that at which it loses one. It is given only at sites where every carrier is on or beside the defect, and the spin on the Ca changes in both steps with no bond between anions made or broken, so its mean needn't be the difference of the mean levels. A carrier counts as spread if under about half of it lies in a sphere of 15 atoms' volume. So small a cell can't hold a shallow, hydrogen-like state. A state with no unpaired electron is spin-restricted. Each method has its own state of each charge, which is the lowest that it found before any correction, except that one with a spread carrier has to be 0.7 eV lower to count, and one with a carrier trapped elsewhere 0.5 eV. Charges that weren't tried can be lower, as the film itself can trap further carriers. A bond is any contact within 0.45 Å of the covalent radii's sum that no third atom bridges at over 80°. But two cations, or two anions, that have two N or O neighbours in common count as bonded only if they share a filled orbital near the gap. Formation energies have the Fermi level at the method's own valence edge, and exchange atoms with fcc Ca. They leave out what the glass itself gained, where undoing the defect shows a gain. If the Ca held all the change, its formal valence would be the charge.", "charges_tried": ["+2", "+1", "0"], "sites": 6, "levels": [{"charges": "+2/+1", "above_valence_edge_in_hse06_ev": {"mean": 5.39, "standard_deviation": 0.16, "sites": 6}, "below_conduction_edge_in_hse06_ev": {"mean": 2.1, "standard_deviation": 0.16, "sites": 6}, "above_valence_edge_by_site_in_hse06_ev": [5.61, 5.21, 5.49, 5.29, 5.5, 5.24], "above_valence_edge_in_r2scan_ev": {"mean": 4.42, "standard_deviation": 0.15, "sites": 6}, "notes_on_hse06": ["At 2 of the 6 sites the spin changes on the atoms beside the Ca, and hardly on the Ca itself."]}, {"charges": "+1/0", "above_valence_edge_in_hse06_ev": {"mean": 4.47, "standard_deviation": 0.58, "sites": 6}, "below_conduction_edge_in_hse06_ev": {"mean": 3.02, "standard_deviation": 0.58, "sites": 6}, "above_valence_edge_by_site_in_hse06_ev": [4.78, 4.01, 3.59, 4.48, 5.14, 4.82], "above_valence_edge_where_all_carriers_are_on_or_beside_the_defect_in_hse06_ev": {"mean": 4.52, "standard_deviation": 0.37, "sites": 4}, "above_valence_edge_in_r2scan_ev": {"mean": 3.7, "standard_deviation": 0.55, "sites": 6}, "notes_on_hse06": ["At 2 of the 6 sites the spin changes on the atoms beside the Ca, and hardly on the Ca itself.", "At 2 of the 6 sites a carrier lies mainly on the film's atoms beyond the defect's first neighbours at charge 0, in a trap that the film has anyway or that the defect made."]}, {"charges": "+2/0", "above_valence_edge_in_hse06_ev": {"mean": 4.93, "standard_deviation": 0.31, "sites": 6}, "below_conduction_edge_in_hse06_ev": {"mean": 2.56, "standard_deviation": 0.32, "sites": 6}, "above_valence_edge_by_site_in_hse06_ev": [5.19, 4.61, 4.54, 4.89, 5.32, 5.03], "above_valence_edge_where_all_carriers_are_on_or_beside_the_defect_in_hse06_ev": {"mean": 4.93, "standard_deviation": 0.25, "sites": 4}, "above_valence_edge_in_r2scan_ev": {"mean": 4.06, "standard_deviation": 0.3, "sites": 6}, "notes_on_hse06": ["At 2 of the 6 sites a carrier lies mainly on the film's atoms beyond the defect's first neighbours at charge 0, in a trap that the film has anyway or that the defect made."]}], "vertical_levels": [{"from_charge": "+2", "to_charge": "+1", "above_valence_edge_in_hse06_ev": {"mean": 6.31, "standard_deviation": 0.12, "sites": 5}, "below_conduction_edge_in_hse06_ev": {"mean": 1.18, "standard_deviation": 0.12, "sites": 5}, "above_valence_edge_by_site_in_hse06_ev": [6.39, null, 6.1, 6.37, 6.32, 6.37], "notes_on_hse06": ["At 1 of the 6 sites there is no value, as a carrier lay away from the defect, the orbital nearest the gap wasn't the defect's, the changed state wasn't found on it, or a calculation failed. Any mean leaves such sites out."]}, {"from_charge": "+1", "to_charge": "+2", "above_valence_edge_in_hse06_ev": {"mean": 3.19, "standard_deviation": 1.7, "sites": 6}, "below_conduction_edge_in_hse06_ev": {"mean": 4.3, "standard_deviation": 1.73, "sites": 6}, "above_valence_edge_by_site_in_hse06_ev": [2.09, 0.65, 4.78, 2.51, 4.71, 4.41]}, {"from_charge": "+1", "to_charge": "0", "above_valence_edge_in_hse06_ev": {"mean": 6.68, "standard_deviation": 0.65, "sites": 4}, "below_conduction_edge_in_hse06_ev": {"mean": 0.82, "standard_deviation": 0.66, "sites": 4}, "above_valence_edge_by_site_in_hse06_ev": [6.86, 5.72, null, 7.01, null, 7.14], "notes_on_hse06": ["At 2 of the 6 sites there is no value, as a carrier lay away from the defect, the orbital nearest the gap wasn't the defect's, the changed state wasn't found on it, or a calculation failed. Any mean leaves such sites out."]}, {"from_charge": "0", "to_charge": "+1", "above_valence_edge_in_hse06_ev": {"mean": 2.28, "standard_deviation": 0.3, "sites": 4}, "below_conduction_edge_in_hse06_ev": {"mean": 5.23, "standard_deviation": 0.34, "sites": 4}, "above_valence_edge_by_site_in_hse06_ev": [1.85, 2.32, null, 2.4, null, 2.56], "notes_on_hse06": ["At 2 of the 6 sites there is no value, as a carrier lay away from the defect, the orbital nearest the gap wasn't the defect's, the changed state wasn't found on it, or a calculation failed. Any mean leaves such sites out."]}], "u_by_charge_in_hse06_ev": {"+1": {"mean": -0.61, "standard_deviation": 0.27, "sites": 2}}, "states_in_hse06": [{"charge": "+2", "sites_where_it_is_the_lowest_of_the_charges_tried_somewhere_in_the_gap": 6, "sites_by_unpaired_electrons": {"0": 6}, "bonds_of_the_added_Ca": {"O": {"mean_number": 5.8, "mean_length_angstrom": 2.53}}, "formation_energy_in_r2scan_ev": {"mean": -8.24, "standard_deviation": 0.13, "sites": 6}}, {"charge": "+1", "sites_by_where_its_carriers_lie": {"on or beside the defect": 6}, "sites_where_it_is_the_lowest_of_the_charges_tried_somewhere_in_the_gap": 0, "sites_by_unpaired_electrons": {"1": 6}, "sites_by_element_with_most_spin": {"Si": 3, "Ca": 3}, "spin_on_the_added_Ca_where_the_state_has_unpaired_electrons": {"mean": 0.31, "standard_deviation": 0.22, "sites": 6}, "bonds_of_the_added_Ca": {"O": {"mean_number": 5.0, "mean_length_angstrom": 2.55}, "Si": {"mean_number": 0.2, "mean_length_angstrom": 3.17}}, "formation_energy_in_r2scan_ev": {"mean": -3.82, "standard_deviation": 0.17, "sites": 6}}, {"charge": "0", "sites_by_where_its_carriers_lie": {"on or beside the defect": 4, "some trapped elsewhere in the film": 2}, "sites_where_it_is_the_lowest_of_the_charges_tried_somewhere_in_the_gap": 6, "sites_by_unpaired_electrons": {"0": 6}, "the_guests_spin_and_bonds_are_of": "the 4 of these sites with no carrier elsewhere", "bonds_of_the_added_Ca": {"O": {"mean_number": 4.0, "mean_length_angstrom": 2.49}, "Si": {"mean_number": 0.8, "mean_length_angstrom": 2.88}}, "formation_energy_in_r2scan_ev": {"mean": -0.12, "standard_deviation": 0.6, "sites": 6}}], "film": {"cells": 6, "atoms_in_a_cell": {"O": 72, "Si": 36}, "atoms_of_all_its_cells_by_number_of_bonds_in_r2scan": {"O": {"2": 432}, "Si": {"4": 216}}, "density_in_r2scan_rvv10_g_per_cm3": 2.26, "static_dielectric_constant_in_r2scan": 3.8, "electronic_dielectric_constant_in_r2scan": 2.14, "gap_in_hse06_ev": 7.49, "gap_in_r2scan_ev": 6.37, "cells_found_to_trap_one_hole_stably_with_nothing_added_in_hse06": "2 of 6", "cells_found_to_trap_one_electron_stably_with_nothing_added_in_hse06": "1 of 6"}, "notes_on_the_results": {"warnings": ["HSE06 often shares a hole between two O in silica, as at five of our six sites of Al there, where spin resonance finds it on one."]}, "run_times": ["a batch of r²SCAN relaxations in our DFT code, 106 runs (108 to 109 atoms): 15 to 933 s each on 16 vCPUs (AMD EPYC, Intel Xeon).", "a batch of r²SCAN single points in our DFT code, 6 runs (108 atoms): 9 to 12 s each on 16 vCPUs (AMD EPYC).", "a batch of HSE06 relaxations in our DFT code, 33 runs (108 to 109 atoms): 73 to 549 s each on 16 vCPUs (AMD EPYC).", "a batch of HSE06 single points in our DFT code, 12 runs (108 to 109 atoms): 28 to 544 s each on 16 vCPUs (AMD EPYC)."]}